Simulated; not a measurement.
{"subject": "Segregation of N to the coincidence interface of Cu(111) with N-terminated TiN(111)", "series": ["Guests at the coincidence interface of Cu(111) with N-terminated TiN(111), in which the guest changes", "N at the interfaces of Cu (fcc), in which the other material or the faces that meet changes"], "method": "Plane-wave PAW r²SCAN, at a cutoff of 510 eV, with no spin–orbit coupling, zero-point energy or entropy. The periodic cell has 147 sites and one guest for every 0.66 nm² of the interface, 8.8 Å from its images. Its size is fixed, and its second interface, whose atoms are held, is 14.0 Å away across the Cu. The learned potential PET-MAD proposed forms at the interface from 49 starts. r²SCAN relaxed 6 of those forms, mostly the likeliest to be lowest. The perfect crystal, in a cell of 108 sites, was searched likewise. The starts had the guest both on sites and in holes, and an atom that it replaces goes to the perfect crystal. A guest beside a vacancy wasn't tried, and a large one may lie lower there. Nor was it tried on the sites of the TiN or inside that, where it may lie lower. Relaxations ran to 0.015 eV/Å, looser than the program's default, on 6 k-points with a Gaussian smearing of 0.25 eV. Each energy is a single point on 36 k-points, at a smearing of 0.15 eV, with a search for lower electronic states, extrapolated to no smearing. In those the program solves a few k-points and interpolates to the rest, which isn't its default, and the search's trials take a coarser mesh. The other cells' meshes are about as dense. The other methods are such single points on r²SCAN's lowest structures, scaled to their own volume of Cu: PBEsol (480 eV, lengths × 0.9964) and RPBE (480 eV, lengths × 1.0269). Neighbours are an element's atoms up to 1.25 times as far as its nearest. A segregation energy is a form's energy less that of the guest's lowest form in the perfect crystal, so a negative one means that the interface binds it. Whether the guest would dissolve or precipitate isn't tested.", "known_errors": "In our tests on 6 cases at interfaces, twice the area moved the lowest segregation energy by 0.04 eV on average (8% of the mean size, and at most 0.11 eV), and the change in the work of separation by 0.07 eV on average (8% of the mean size, and at most 0.18 eV). Harder searches on other potentials found a form over 0.05 eV lower, in the bulk or at the interface, in none of 20 random cases, and on the faces in 4 of 20. None of those tests had a compound wire or SiO2. ", "lab_check": "Too few measurements could be compared to pass or fail our segregation energies at interfaces. Against the only one, a loosely measured enthalpy at Al's interface with Al₂O₃, r²SCAN bound the guest too weakly, by 57% of the measured size.", "clean_interface": {"method": "r²SCAN", "surface_cells_of_wire_and_partner": [4, 3], "angle_between_their_shortest_lattice_vectors_deg": 30.0, "wire_strain_percent": 0, "partner_principal_strains_percent": [-2.4, -2.4], "wire_thickness_A": 14.0, "partner_thickness_A": 8.9, "wire_atoms_in_a_full_layer": 12, "wire_atoms_added_at_the_interface": 0, "wires_outer_layers": [{"atoms": 12, "spacing_from_the_partners_first_layer_A": 1.69}], "pairs_across_the_interface": {"Cu-N": {"shortest_A": 1.9, "within_2.44_A": {"pairs_per_nm2": 31.6, "mean_A": 2.13}}, "Cu-Ti": {"shortest_A": 2.81, "within_3.5_A": {"pairs_per_nm2": 27.1, "mean_A": 3.06}}}, "work_of_separation_J_m2": 2.07, "work_of_parting_one_layer_within_the_wire_J_m2": 3.47, "found_by": "learned potentials' searches over translations and the number of the wire's atoms, with the lowest forms relaxed in r²SCAN. The orientation and termination were chosen, and the interface was kept sharp."}, "in_the_perfect_crystal": [{"form": "interstitial", "r²SCAN": {"nearest_site_of_the_clean_cell_A": 1.79, "guest_to_neighbours_A": {"Cu": [1.91, 1.91, 1.91, 1.91, 1.91, 1.91]}, "guest_Voronoi_volume_A3": 7.0, "largest_move_of_the_host_A": 0.13, "guest_Bader_charge_e": -1.26}}, {"form": "off its site, with one Cu site left empty 1.6 Å away", "r²SCAN": {"site_without_the_guest": {"neighbours": "12 Cu at a mean 2.53 Å", "Voronoi_volume_A3": 11.4}, "guest_off_that_site_A": 1.63, "guest_to_neighbours_A": {"Cu": [1.88, 1.89, 1.89, 1.89, 1.98]}, "guest_Voronoi_volume_A3": 9.6, "largest_move_of_the_host_A": 0.1, "guest_Bader_charge_e": -1.16, "above_the_lowest_eV": 0.8}}], "at_the_interface": [{"form": "interstitial, 1.8 Å from the plane", "such_places_per_nm2": 4.52, "r²SCAN": {"nearest_site_of_the_clean_cell_A": 1.77, "guest_to_neighbours_A": {"Cu": [1.92, 1.92, 1.92, 1.94, 1.94, 1.94]}, "guest_Voronoi_volume_A3": 7.1, "largest_move_of_the_host_A": 0.16, "guest_Bader_charge_e": -1.25, "segregation_energy_eV": -0.04}}, {"form": "interstitial, 3.9 Å from the plane", "such_places_per_nm2": 13.55, "r²SCAN": {"nearest_site_of_the_clean_cell_A": 1.77, "guest_to_neighbours_A": {"Cu": [1.9, 1.91, 1.91, 1.91, 1.92, 1.92]}, "guest_Voronoi_volume_A3": 7.0, "largest_move_of_the_host_A": 0.14, "guest_Bader_charge_e": -1.26, "segregation_energy_eV": -0.01}}, {"form": "interstitial, 3.9 Å from the plane", "such_places_per_nm2": 4.52, "r²SCAN": {"nearest_site_of_the_clean_cell_A": 1.78, "guest_to_neighbours_A": {"Cu": [1.91, 1.91, 1.91, 1.92, 1.92, 1.92]}, "guest_Voronoi_volume_A3": 7.0, "largest_move_of_the_host_A": 0.13, "guest_Bader_charge_e": -1.25, "segregation_energy_eV": 0.18}}, {"form": "interstitial, 1.9 Å from the plane", "such_places_per_nm2": 13.55, "r²SCAN": {"nearest_site_of_the_clean_cell_A": 1.71, "guest_to_neighbours_A": {"Cu": [1.88, 1.9, 1.9, 1.92, 1.93, 1.95]}, "guest_Voronoi_volume_A3": 7.1, "largest_move_of_the_host_A": 0.25, "guest_Bader_charge_e": -1.26, "segregation_energy_eV": 0.21}}, {"form": "in place of Cu, 1.7 Å from the plane", "such_places_per_nm2": 13.55, "r²SCAN": {"site_without_the_guest": {"neighbours": "2 N at a mean 2.17 Å, 9 Cu at a mean 2.53 Å and 3 Ti at a mean 3.28 Å", "Voronoi_volume_A3": 10.9}, "guest_off_that_site_A": 0.98, "guest_to_neighbours_A": {"Cu": [1.87, 1.97, 2.01, 2.06, 2.09]}, "guest_Voronoi_volume_A3": 9.8, "largest_move_of_the_host_A": 0.33, "guest_Bader_charge_e": -1.08, "segregation_energy_eV": 0.42}}, {"form": "interstitial, 0.3 Å from the plane", "such_places_per_nm2": 4.52, "r²SCAN": {"nearest_site_of_the_clean_cell_A": 1.08, "guest_to_neighbours_A": {"N": [1.3]}, "guest_Voronoi_volume_A3": 7.7, "largest_move_of_the_host_A": 0.36, "guest_Bader_charge_e": -0.67, "segregation_energy_eV": 0.54}}], "lowest_form": {"segregation_energy_eV": {"r²SCAN": -0.04, "PBEsol": -0.04, "RPBE": -0.11}, "agreement": "In RPBE the interface binds the guest. In r²SCAN and PBEsol the value is within 0.05 eV of zero. They span 0.07 eV, or 64% of the largest."}, "cohesion": {"method": "The cell is parted between its two materials by 13 Å of vacuum, with a dipole correction, and relaxed. The change in the work of separation is the guest's energy on the faces less that in its lowest form at the interface (Rice and Wang's measure), so a positive one strengthens it and a negative one embrittles it. This is ideal brittle parting, with no plasticity, and it matters only as far as the guest gathers there. r²SCAN relaxed 4 of the potential's forms on the faces. The two materials stay joined at the cell's second interface.", "lab_check": "This sort missed its lab check, of the sign of a guest's effect on adhesion. With the guest in the lowest form that counted on either face, r²SCAN (in some cases r²SCAN+rVV10) had the right sign in 12 of 13 cases where it lowers a measured adhesion, and in 6 of 11 where it raises one (3 of 11 before we found values on oxides' faces unsound, and stopped counting them). With the guest kept on the wire's face those were 9 of 13 and 9 of 11. Most of the measurements are loose, and a bare face can be far more reactive than a real one.", "with_the_guest_on_the_face_of_the_wire": {"form": "added, 1.1 Å beyond the outermost plane of the face of Cu", "r²SCAN": {"guest_to_neighbours_A": {"Cu": [1.82, 1.82, 1.82]}, "largest_move_of_the_host_A": 0.14, "guest_Bader_charge_e": -0.98, "change_in_work_function_eV": 0.28, "segregation_energy_eV": -0.67}, "change_in_work_of_separation_eV_per_guest": {"r²SCAN": -0.63, "PBEsol": -0.66, "RPBE": -0.58}, "at_this_coverage": {"r²SCAN": {"J_m2": -0.15, "percent_of_the_clean_work": -7.3}}, "agreement": "The methods agree on the sign. In r²SCAN, PBEsol and RPBE it lowers the work of this parting, which isn't the easiest. They span 0.08 eV, or 12% of the largest."}, "with_the_guest_on_the_face_of_the_other_material": {"form": "added, 2.3 Å beyond the outermost plane of the face of TiN", "r²SCAN": {"guest_to_neighbours_A": {"N": [1.09]}, "largest_move_of_the_host_A": 1.21, "guest_Bader_charge_e": 0.14, "change_in_work_function_eV": -1.05, "segregation_energy_eV": -1.42}, "change_in_work_of_separation_eV_per_guest": {"r²SCAN": -1.38, "PBEsol": -1.79, "RPBE": -1.82}, "at_this_coverage": {"r²SCAN": {"J_m2": -0.33, "percent_of_the_clean_work": -16.1}}, "agreement": "The methods agree on the sign. In r²SCAN, PBEsol and RPBE it lowers the work of separation of the interface. They span 0.44 eV, or 24% of the largest."}}, "structure": {"about": "The lowest form at the interface, relaxed in r²SCAN, in Å, from the guest outwards. The interface is normal to z.", "cell": [[7.585, 4.379, 0.0], [-7.585, 4.379, 0.0], [0.0, 0.0, 22.909]], "atoms": "N 0.00 0.00 0.00; Cu 1.34 0.81 1.10; Cu -1.38 0.76 1.10; Cu 0.03 -1.57 1.10; Cu -0.01 1.52 -1.20; Cu 1.32 -0.76 -1.20; Cu -1.32 -0.77 -1.20; N 0.00 0.00 2.76; Cu -0.01 2.93 0.84; Cu 2.54 -1.46 0.84; Cu -2.54 -1.47 0.84; Cu 2.55 1.47 -1.09; Cu 0.00 -2.96 -1.09; Cu -2.56 1.48 -1.09; Cu 0.00 0.00 -3.23; N -2.52 1.45 2.59; N 2.52 1.46 2.59; N 0.01 -2.91 2.59; Cu 3.81 0.72 0.97; N 0.00 2.91 2.74; N -2.52 -1.45 2.74; N 2.52 -1.46 2.74; Cu -3.84 0.76 0.97; Cu -3.81 -0.72 -1.13; Cu 3.81 -0.73 -1.13; Cu 1.28 2.20 -3.20; Cu 2.54 0.01 -3.20; Cu -2.54 0.01 -3.20; Cu 1.26 -2.21 -3.20; Cu -1.27 -2.21 -3.20; Cu -1.28 2.20 -3.20; Ti -1.68 -0.01 3.74; Ti 0.83 1.46 3.74; Ti 0.85 -1.45 3.74; Ti -1.69 2.92 3.68; Ti 3.38 0.00 3.68; Ti -1.68 -2.93 3.69; Cu -5.01 -1.44 0.97; N -0.85 1.47 5.03; N 1.69 0.00 5.03; N -0.85 -1.47 5.03; Cu 5.05 -1.44 0.97; Cu 5.05 1.44 -1.13; Cu -5.06 1.44 -1.13; Cu 0.00 4.38 -3.19; Cu -3.79 -2.19 -3.19; Cu -3.80 2.19 -3.19; Cu 1.27 0.73 -5.25; Cu -1.27 0.73 -5.25; Cu 0.00 -1.46 -5.25; N -5.06 0.00 2.59; N 5.06 0.00 2.60; Ti -4.21 1.45 3.68; Ti -4.22 -1.46 3.68; Cu -5.06 0.00 -3.20; Cu 5.06 0.00 -3.21; Cu 0.00 2.92 -5.25; Cu -2.52 -1.46 -5.25; Cu 2.53 -1.46 -5.25; N 1.69 2.92 5.01; N -3.38 0.00 5.01; N 1.69 -2.93 5.01; Ti 0.00 0.00 6.26; Cu 6.30 0.72 0.97; Cu -6.33 0.67 0.97; Cu -6.30 -0.73 -1.13; Cu 6.31 -0.71 -1.13; Cu -3.80 0.73 -5.25; Cu 3.80 0.73 -5.25; N 4.21 1.46 5.00; N 4.22 -1.46 5.00; Ti 2.53 1.46 6.24; Ti -2.53 1.46 6.24; Ti 0.00 -2.93 6.24; Ti 0.00 2.93 6.24; Ti -2.54 -1.47 6.24; Ti 2.54 -1.47 6.24; Cu -5.05 -1.46 -5.25; Cu 5.05 -1.46 -5.25; Cu 0.00 1.45 -7.31; Cu 1.26 -0.73 -7.31; Cu -1.26 -0.73 -7.31; N 0.84 1.46 7.47; N 0.84 -1.46 7.47; N -1.69 0.00 7.47; Ti -6.74 0.00 3.68; Cu 2.52 1.46 -7.29; Cu 0.00 -2.92 -7.29; Cu -2.53 1.46 -7.29; Ti 5.06 0.00 6.23; Ti -5.06 0.00 6.24; N 3.37 0.00 7.46; N -1.69 2.92 7.47; N -1.69 -2.92 7.47; Cu -6.32 0.72 -5.25; Cu 6.32 0.72 -5.25; Cu 1.27 3.65 -7.31; Cu 3.79 -0.73 -7.31; Cu -3.80 -0.73 -7.30; N 6.74 0.00 5.00; N -4.21 1.46 7.47; N -4.22 -1.46 7.47; Ti 1.68 0.00 8.79; Ti -0.85 1.45 8.79; Ti -0.84 -1.46 8.79; Cu 5.06 1.45 -7.30; Cu -5.06 1.45 -7.31; Cu 0.00 0.00 -9.39; Ti 1.69 2.92 8.79; Ti 1.68 -2.93 8.79; Ti -3.38 0.00 8.79; Cu 1.27 2.18 -9.35; Cu 1.25 -2.19 -9.35; Cu -2.52 0.01 -9.35; Cu 6.31 -0.73 -7.31; Cu -1.28 2.19 -9.35; Cu 2.53 0.01 -9.35; Cu -1.26 -2.20 -9.35; Ti 4.21 1.45 8.79; Ti 4.22 -1.46 8.79; N 0.00 0.00 9.86; N -6.74 0.00 7.47; N 0.00 2.92 9.73; N 2.53 -1.46 9.73; N -2.53 -1.46 9.73; N 2.53 1.46 9.87; N -2.53 1.46 9.87; N 0.00 -2.92 9.87; Cu 3.78 2.19 -9.35; Cu -3.79 2.18 -9.34; Cu 0.00 -4.37 -9.34; Cu 5.05 0.00 -9.39; Cu -5.06 0.00 -9.39; Ti 6.74 0.00 8.79; N 5.06 0.00 9.86; N -5.06 0.00 9.86; Cu 1.27 0.71 -11.43; Cu -1.25 0.75 -11.43; Cu -0.03 -1.46 -11.43; Cu 0.00 2.92 -11.28; Cu 2.53 -1.46 -11.28; Cu -2.53 -1.46 -11.28; Cu 2.50 2.92 -11.43; Cu -3.78 0.71 -11.43; Cu 1.28 -3.63 -11.43; Cu 3.80 0.75 -11.43; Cu 5.03 -1.46 -11.43; Cu 6.33 0.71 -11.43"}, "run_times": ["relaxations with the learned potential PET-MAD, which propose the guest's sites, 3 runs (108 to 147 atoms): 190 to 461 s each on 16 vCPUs (AMD EPYC).", "r²SCAN relaxation, 11 runs (108 to 148 atoms): 95 to 863 s each on 8 vCPUs (AMD EPYC, Intel Xeon).", "r²SCAN single point, with a search for lower electronic states, in the DFT code, 4 runs (108 to 148 atoms): 36 to 74 s each on one H200.", "r²SCAN single point, with a search for lower electronic states, in the DFT code, 8 runs (108 to 148 atoms): 411 to 1,134 s each on 16 vCPUs (AMD EPYC, Intel Xeon).", "PBEsol stresses of the perfect crystal, for its lattice, in the DFT code (1 atoms): 4 s on 16 vCPUs (AMD EPYC).", "PBEsol single point, with a search for lower electronic states, in the DFT code, 6 runs (108 to 148 atoms): 22 to 42 s each on one H200.", "RPBE stresses of the perfect crystal, for its lattice, in the DFT code (1 atoms): 5 s on 16 vCPUs (AMD EPYC).", "RPBE single point, with a search for lower electronic states, in the DFT code, 6 runs (109 to 148 atoms): 29 to 46 s each on one H200.", "RPBE single point, with a search for lower electronic states, in the DFT code (108 atoms): 30 s on one H100.", "r²SCAN single point, with a search for lower electronic states, in the DFT code, 2 runs (147 atoms): 46 to 67 s each on one H100.", "PBEsol single point, with a search for lower electronic states, in the DFT code (148 atoms): 698 s on 16 vCPUs (AMD EPYC).", "RPBE single point, with a search for lower electronic states, in the DFT code (148 atoms): 683 s on 16 vCPUs (Intel Xeon).", "r²SCAN relaxation (147 atoms): 27 s on one H100.", "r²SCAN relaxation, 5 runs (147 to 148 atoms): 17 to 28 s each on one H200.", "PBEsol single point, with a search for lower electronic states, in the DFT code (147 atoms): 39 s on one H100."]}